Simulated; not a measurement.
{"material": "Ni2ScAl", "structure_type": "Heusler", "space_group": "Fm-3m (225)", "method": "Plane-wave PAW DFT, on a perfect, fully ordered crystal. r²SCAN, PBEsol and RPBE each relaxed it at 0 K within its space group, and searched its primitive cell for a lower electronic or magnetic state. Each keeps its own lattice. The main method is r²SCAN, whose lattice and moments any further method takes, with no such search. Spin–orbit coupling is left out unless it's named. The linearised Boltzmann equation was solved with harmonic phonons and their couplings from density-functional perturbation theory. It leaves out thermal expansion, anharmonicity, defects, and scattering by other electrons or by spins. A mean resistivity is that of the mean conductivity. A mean free path is the Fermi surface's ρλ over the resistivity, unless it's weighted by the current.", "lab_check": "This method missed its lab check. At room temperature the main method differed from the measured phonon-limited resistivities of 10 compounds by a factor of 1.6 on average (7 too low). Studies of one compound can differ by 70%. It differed from 16 less certain values, most of which include defects' resistance, by a factor of 1.9 on average (15 too low).", "conventional_cell_by_method": {"r²SCAN": {"a_A": 6.0077}, "PBEsol": {"a_A": 5.9815}, "RPBE": {"a_A": 6.1165}}, "primitive_cell_in_r²SCAN": {"vectors_A": [[0.0, 3.0039, 3.0039], [3.0039, 0.0, 3.0039], [3.0039, 3.0039, 0.0]], "fractional_sites": [["Sc", 0.5, 0.5, 0.5], ["Al", 0.0, 0.0, 0.0], ["Ni", 0.25, 0.25, 0.25], ["Ni", 0.75, 0.75, 0.75]]}, "by_method": {"r²SCAN": {"resistivity_uohm_cm": {"295 K": 13.6, "373 K": 17.4, "673 K": 31.6}, "at_295_K": {"mean_free_path_nm": 6.59, "current_weighted_mean_free_path_nm": 7.27}, "on_the_0_K_Fermi_surface": {"electron_phonon_coupling": 0.31, "transport_coupling": 0.367, "log_mean_phonon_meV": 15.2, "squared_plasma_energy_eV2": 29.3}}, "PBEsol": {"resistivity_uohm_cm": {"295 K": 12.9, "373 K": 16.5, "673 K": 30.3}, "at_295_K": {"mean_free_path_nm": 6.86, "current_weighted_mean_free_path_nm": 7.41}, "on_the_0_K_Fermi_surface": {"electron_phonon_coupling": 0.294, "transport_coupling": 0.34, "log_mean_phonon_meV": 15.3, "squared_plasma_energy_eV2": 28.8}}, "RPBE": {"resistivity_uohm_cm": {"295 K": 14.1, "373 K": 18.0, "673 K": 33.1}, "at_295_K": {"mean_free_path_nm": 6.48, "current_weighted_mean_free_path_nm": 6.99}, "on_the_0_K_Fermi_surface": {"electron_phonon_coupling": 0.304, "transport_coupling": 0.345, "log_mean_phonon_meV": 14.4, "squared_plasma_energy_eV2": 27.1}}}, "mean_resistivity_at_295_K": {"range_across_methods_as_percent_of_their_mean": 8.7, "over_copper's_in_the_same_functional": {"r²SCAN": 8.2, "PBEsol": 7.97, "RPBE": 7.56}}, "convergence_in_r²SCAN_at_295_K": {"meshes": {"electrons": [16, 16, 16], "phonons": [4, 4, 4], "scattering": [16, 16, 16]}, "compared_with": {"electrons": [24, 24, 24], "phonons": [6, 6, 6], "scattering": [24, 24, 24]}, "largest_change_of_the_resistivity_along_an_axis_percent": -0.4}, "run_times": ["r²SCAN relaxation of the crystal, with a search for lower electronic states, in the DFT code (4 atoms): 27 s on 32 vCPUs (AMD EPYC).", "PBEsol relaxation of the crystal, with a search for lower electronic states, in the DFT code (4 atoms): 27 s on 32 vCPUs (AMD EPYC).", "RPBE relaxation of the crystal, with a search for lower electronic states, in the DFT code (4 atoms): 34 s on 32 vCPUs (Intel Xeon).", "r²SCAN phonons and phonon-limited resistivity, in the DFT code, 3 runs (4 atoms): 259 to 899 s each on 32 vCPUs (AMD EPYC).", "PBEsol phonons and phonon-limited resistivity, in the DFT code, 2 runs (4 atoms): 186 to 257 s each on 32 vCPUs (AMD EPYC).", "RPBE phonons and phonon-limited resistivity, in the DFT code, 2 runs (4 atoms): 183 to 371 s each on 32 vCPUs (AMD EPYC, Intel Xeon)."]}